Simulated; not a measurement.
{"formula": "BaYAgS3", "space_group": "Cmcm", "property": "effective masses", "method": {"name": "r²SCAN without spin–orbit coupling or phonons, as the bare bands' conductivity masses, averaged over each edge's carriers at 300 K", "program": "The DFT code and BoltzTraP2 26.3.1", "known_error": "In our tests against HSE06 with spin–orbit coupling, r²SCAN's mean masses were 8% off for the electrons of 12 semiconductors and 13% off for the holes of nine, which were mostly too light."}, "notes": ["A carrier's mass is the harmonic mean over directions.", "The distance to the next band is the least at one k-point, among the states within 0.1 eV of the edge.", "Coordinates of k are in the reciprocal axes of the conventional cell.", "The remaining notes are on the crystal's structure and ground state.", "r²SCAN puts Cu's and Ag's filled d levels too high, so such a compound's gap is typically 0.6 to 1.1 eV too narrow, and can close."], "values": {"electron_mass_mₑ": 0.73, "electron_masses_by_direction_mₑ": {"along a": 0.44, "along b": 1.0, "along c": 1.1}, "electron_density_of_states_mass_mₑ": 0.78, "effective_density_of_conduction_states_at_300_K_per_cm3": 1.7e+19, "conduction_bottom_at": "zone-boundary point k = (0, 1, 0)", "distance_to_the_next_conduction_band_eV": 0.36, "hole_mass_mₑ": 0.91, "hole_masses_by_direction_mₑ": {"along a": 0.54, "along c": 1.2, "along b": 1.6}, "hole_density_of_states_mass_mₑ": 0.97, "effective_density_of_valence_states_at_300_K_per_cm3": 2.4e+19, "valence_top_at": "Γ", "distance_to_the_next_valence_band_eV": 0.03}, "structure": {"cell": {"a": 4.131, "b": 13.728, "c": 10.35}, "sites": [["Ag", "4c", 0, 0.4682, 0.25], ["Ba", "4c", 0, 0.7462, 0.25], ["Y", "4a", 0, 0, 0], ["S", "4c", 0, 0.076, 0.25], ["S", "8f", 0, 0.3666, 0.05]], "relaxed_in": "r²SCAN", "starting_structure": "a calculated one from the Alexandria database"}, "ground_state": {"method": "r²SCAN", "program": "dft", "energy_above_hull_meV_per_atom": 0, "magnetic_order": "none"}, "run_times": {"this_property": ["r²SCAN single point with band energies, 2 runs (12 atoms, 48 k-points): 17 s (bands at 42 k-points) and 19 s (bands at 51 k-points) on 4 vCPUs (AMD EPYC).", "r²SCAN single point with band energies, 4 runs (12 atoms, 48 k-points): from 12 s (bands at 154 k-points) to 17 s (bands at 320 k-points) on 16 vCPUs (AMD EPYC), summing to 58 s.", "BoltzTraP2, band interpolation and Boltzmann transport (12 atoms, 6 bands, 458 irreducible k-points): 12 s on 4 vCPUs (AMD EPYC).", "Together these used 19 vCPU-minutes."]}}